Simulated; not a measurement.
{"formula": "YIr2Al3", "space_group": "P6/mmm", "property": "magnetic ground state among collinear orders", "method": {"name": "r²SCAN", "program": "dft", "known_error": "On metals with no moment on V to Ni or in an f shell in our tests, it told rightly whether a magnet has a net moment or is an antiferromagnet in 4 of 7, gave moments to 7 of 18 that have no magnetic order, and made weak magnets' moments several times too large. Its competing phases and elements may have used any of our builds. Put on one zero, their energies agreed within 0.13 meV per atom in nine of ten, but about one magnetic run in fifty ended in another state."}, "notes": ["The moments are spins alone, and a site's is that within a sphere whose radius is about 0.4 of its atom's shortest bond.", "The values with spin–orbit coupling rest on a further run, with no atom moved and the spins started along c. All the others leave it out."], "caution": "Some of these results are doubtful; see the notes after them.", "structure": {"cell": {"a": 5.388, "c": 4.071}, "sites": [["Y", "1a", 0, 0, 0], ["Ir", "2c", "1/3", "2/3", 0], ["Al", "3g", 0.5, 0, 0.5]], "relaxed_in": "r²SCAN", "starting_structure": "a calculated one from the Alexandria database"}, "values": {"magnetic_order": "ferromagnetic", "kind_of_order_is_decided_in_this_method": false, "net_moment_μB_per_formula_unit": 0.53, "magnetisation_T": 0.06, "site_moments_μB": {"Y": 0.09, "Ir": 0.06}, "spin_polarisation_at_fermi_level_percent": -21, "with_spin_orbit": {"net_spin_moment_μB_per_formula_unit": 0.4}, "without_it_on_the_same_k_points": {"net_spin_moment_μB_per_formula_unit": 0.5}, "list_of_orders": [{"order": "parallel spins", "energy_meV_per_magnetic_atom": -3.2}, {"order": "no moments", "energy_meV_per_magnetic_atom": 0}]}, "ground_state": {"method": "r²SCAN", "program": "dft", "energy_above_hull_meV_per_atom": 87}, "notes_on_the_results": {"notes": ["By their coarse meshes of k-points, the list's energies can be several meV off.", "The polarisation is averaged over about 0.1 eV, and is negative since it favours the minority spin.", "The magnetic order is undecided, since the lowest states are too close to rank with confidence. One of them has no moments, and the values are for another. DFT often gives a metal weak moments that the real one lacks, so this one's may not be real.", "No state is clearly lower than this one, of those found from six collinear starts. The list's distances and energies, per Y or Ir atom, are from rougher runs with fewer k-points, on the structure relaxed from parallel spins. With the two compared states relaxed and with the full k-points, the best other state lies 3.0 meV per Y or Ir atom higher. One rougher run, whose opposed spins are slight within the atomic spheres, ended 0.9 meV per Y or Ir atom above parallel spins, and isn't counted among the other states."]}}